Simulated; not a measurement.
{"formula": "MgNi6Si6", "space_group": "P6/mmm", "property": "plasma frequency and Fermi velocity", "method": {"name": "r²SCAN", "program": "The DFT code and BoltzTraP2 26.3.1", "known_error": "In our tests on 28 metals, its plasma frequencies missed the measured ones by 13% in the median and were mostly too high, most of all in the magnets Fe and FeSn, at 1.7 and 2.6 times the measured."}, "notes": ["BoltzTraP2 interpolated the bands from 280 irreducible k-points. The sums over the Fermi surface are at 300 K, without spin–orbit coupling. The plasma frequency is Drude's, unscreened. All electrons are taken to have one mean free path λ, which isn't calculated. Correlations that make electrons heavier are left out."], "structure": {"cell": {"a": 4.856, "c": 7.593}, "sites": [["Mg", "1a", 0, 0, 0], ["Ni", "6i", 0.5, 0, 0.2505], ["Si", "2c", "1/3", "2/3", 0], ["Si", "2d", "1/3", "2/3", 0.5], ["Si", "2e", 0, 0, 0.3462]], "relaxed_in": "r²SCAN", "starting_structure": "a calculated one from the Materials Project"}, "values": {"plasma_frequency_eV": 4.02, "rms_fermi_velocity_1e5_m_per_s": 4.63, "resistivity_times_mean_free_path_1e-16_ohm_m2": 15.0, "lowest_plasma_frequency_eV": 3.01, "highest_plasma_frequency_eV": 5.53, "resistivity_times_mean_free_path_along_best_axis_1e-16_ohm_m2": 8.37, "resistivity_times_mean_free_path_along_worst_axis_1e-16_ohm_m2": 25.0}, "ground_state": {"method": "r²SCAN", "program": "dft", "energy_above_hull_meV_per_atom": 65, "magnetic_order": "none"}, "notes_on_the_results": {"notes": ["The plasma frequency is 3.01 eV in the ab plane and 5.53 along c, with a root mean square of 4.02.", "The resistivity times λ is 25.0 × 10⁻¹⁶ Ω m² in the ab plane and 8.37 along c, with a harmonic mean of 15.0."]}, "run_times": {"this_property": ["r²SCAN single point with band energies (13 atoms, 384 k-points, bands at 56 k-points): 18 s on 4 vCPUs (AMD EPYC).", "r²SCAN single point with band energies, 4 runs (13 atoms, 384 k-points): from 6 s (bands at 120 k-points) to 14 s (bands at 320 k-points) on 16 vCPUs (AMD EPYC), summing to 44 s.", "BoltzTraP2, band interpolation and Boltzmann transport, 3 runs (13 atoms, 6 bands): from 5 s (56 irreducible k-points) to 5 s (280 irreducible k-points) on 4 vCPUs (AMD EPYC), summing to 15 s.", "Together these used 14 vCPU-minutes."]}}